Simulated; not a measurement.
{"formula": "CsAlF4", "space_group": "P-62m", "property": "electronic permittivity and Born charges", "method": {"name": "HSE06 perturbation theory, with the ions held, on the structure from r²SCAN", "program": "dft", "known_error": "In our tests of HSE06 on 19 crystals without moments, the electronic permittivity was typically 2% from the measured one, and at worst 35% too low."}, "notes": ["The indices and the reflectance, at normal incidence, hold well below the gap and above the vibrations, and the polarisability is by Clausius and Mossotti's relation. A single permittivity is a mean over directions, and the single index and the reflectance follow from the mean electronic permittivity. The principal indices are listed lowest first, and the birefringence is their spread.", "Tensors have x along a and y in the plane of a and b, and a Born tensor is that of the atom at its site's listed position, with a row for each direction of the field. An element's sites are numbered in the structure's order.", "The structure's stability wasn't tested in HSE06.", "The remaining notes are on the crystal's structure and ground state.", "The gap of a halide in r²SCAN is typically 25 to 35% too narrow, by our tests."], "values": {"electronic_permittivity": 2.05, "refractive_index": 1.43, "principal_refractive_indices": [1.424, 1.424, 1.447], "birefringence": 0.023, "reflectance_below_the_gap": 0.032, "electronic_polarisability_Å3_per_formula_unit": 5.95, "electronic_permittivity_tensor": [[2.03, 0, 0], [0, 2.03, 0], [0, 0, 2.09]], "born_charges_e": [{"site": "Cs", "mean": 1.33, "tensor": [[1.48, 0, 0], [0, 1.2, 0], [0, 0, 1.31]]}, {"site": "Al", "mean": 2.91, "tensor": [[2.86, 0, 0], [0, 2.85, 0], [0, 0, 3.03]]}, {"site": "F1", "mean": -1.07, "tensor": [[-0.75, 0, 0], [0, -0.78, 0], [0, 0, -1.67]]}, {"site": "F2", "mean": -1.07, "tensor": [[-0.88, 0, 0], [0, -1.55, 0], [0, 0, -0.76]]}, {"site": "F3", "mean": -1.06, "tensor": [[-1.11, -0.02, 0], [0, -1.1, 0], [0, 0, -0.96]]}]}, "structure": {"cell": {"a": 9.467, "c": 3.717}, "sites": [["Cs", "3f", 0.4305, 0, 0], ["Al", "3g", 0.7828, 0, 0.5], ["F", "3f", 0.7908, 0, 0], ["F", "3g", 0.1546, 0, 0.5], ["F", "6k", 0.1572, 0.7357, 0.5]], "relaxed_in": "r²SCAN", "starting_structure": "a measured one from the Crystallography Open Database"}, "ground_state": {"method": "r²SCAN", "program": "dft", "energy_above_hull_meV_per_atom": 0, "magnetic_order": "none"}, "run_times": {"this_property": ["HSE06 single point (18 atoms, 16 k-points): 15 s on 16 vCPUs (AMD EPYC).", "HSE06 DFPT permittivity and Born charges with their ground state (18 atoms, 16 k-points, further k-points of its own for the field's response): 39 s on 16 vCPUs (AMD EPYC).", "Together these used 14 vCPU-minutes."]}}